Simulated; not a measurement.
{"formula": "UTiNb2O10", "space_group": "Fddd", "property": "effective masses", "method": {"name": "r²SCAN without spin–orbit coupling or phonons, as the bare bands' conductivity masses, averaged over each edge's carriers at 300 K", "program": "The DFT code and BoltzTraP2 26.3.1"}, "notes": ["A carrier's mass is the harmonic mean over directions.", "The distance to the next band is the least at one k-point, among the states within 0.1 eV of the edge.", "A density-of-states mass gives the effective density of states at 300 K, and can lie under the conductivity mass where a band isn't parabolic.", "Values are capped at 50 mₑ. A heavier mass is only rough, and the interpolation's noise can make it far too light.", "In reality an actinide's 5f bands are much changed by spin–orbit coupling and by correlation, which are left out, so the figures for any edge that is made of them are only a rough guide.", "Coordinates of k are in the reciprocal axes of the conventional cell.", "The remaining notes are on the crystal's structure and ground state.", "Where empty 5f levels set the gap, that in r²SCAN can be far narrower than a hybrid functional's, and we haven't tested it against measurement.", "With spin–orbit coupling a gap in r²SCAN is usually too narrow, so it needn't be nearer the real one than the gap without."], "caution": "Some of these results are doubtful; see the notes after them.", "values": {"electron_mass_mₑ": "over 50", "electron_masses_by_direction_mₑ": {"along a": 25, "along b": "over 50", "along c": "over 50"}, "electron_density_of_states_mass_mₑ": 39, "effective_density_of_conduction_states_at_300_K_per_cm3": 6.1e+21, "conduction_bottom_at": "near k = (0.5, 0, 0)", "distance_to_the_next_conduction_band_eV": 0.0, "hole_mass_mₑ": 5.5, "hole_masses_by_direction_mₑ": {"along c": 3.9, "along a": 5.9, "along b": 8.0}, "hole_density_of_states_mass_mₑ": 7.0, "effective_density_of_valence_states_at_300_K_per_cm3": 4.6e+20, "valence_top_at": "Γ", "distance_to_the_next_valence_band_eV": 0.0}, "structure": {"origin_choice": 2, "cell": {"a": 7.239, "b": 12.479, "c": 16.902}, "sites": [["U", "8a", 0.125, 0.125, 0.125], ["Ti", "8b", 0.125, 0.125, 0.625], ["Nb", "16g", 0.125, 0.125, 0.4029], ["O", "16f", 0.125, 0.3289, 0.125], ["O", "16g", 0.125, 0.125, 0.0197], ["O", "16g", 0.125, 0.125, 0.5085], ["O", "32h", 0.0746, 0.2735, 0.8744]], "relaxed_in": "r²SCAN", "starting_structure": "a calculated one from the Materials Project"}, "ground_state": {"method": "r²SCAN", "program": "dft", "energy_above_hull_meV_per_atom": 0, "magnetic_order": "none"}, "notes_on_the_results": {"notes": ["Electrons, whose edge lies at a point near k = (0.5, 0, 0): 25.0 mₑ along a, 340 along b and 470 along c, with a harmonic mean of 67. Their density-of-states mass, with all bands and valleys, is 38.9 mₑ. At the edge's own wavevector, the next band lies 0.01 eV higher. Among the states within 0.1 eV of the edge, that vertical distance falls to zero."], "on_the_method": {"known_error": "We have no test on bands as narrow as its electrons' and holes', whose masses depend strongly on the functional, and whose real carriers often hop as small polarons."}}, "run_times": {"this_property": ["r²SCAN single point with band energies, 5 runs (28 atoms, 32 k-points): from 15 s (bands at 30 k-points) to 67 s (bands at 320 k-points) on 16 vCPUs (AMD EPYC), summing to 3.8 min.", "BoltzTraP2, band interpolation and Boltzmann transport (28 atoms, 16 bands, 437 irreducible k-points): 6 s on 4 vCPUs (Intel Xeon).", "Together these used 61 vCPU-minutes."]}}